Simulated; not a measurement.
{"formula": "Sr2Pd4InSn", "space_group": "P-3m1", "property": "electric field gradients and quadrupole couplings", "method": {"name": "r²SCAN", "program": "our DFT code", "known_error": "In our tests on 74 crystals, 83 quadrupole couplings of various elements lay typically 10% from the measured ones, and within 25% four times in five, though small ones can be far off."}, "notes": ["The gradients are for atoms at rest. Vzz is the tensor's principal value of largest size. A coupling is the size of eQVzz/h, for the isotope's tabulated quadrupole moment Q (Stone, IAEA, INDC(NDS)-0833, 2021). A site's number counts its element's sites in the structure's order.", "Spin–orbit coupling is left out, which can move the gradients at and beside In and Sn. In our tests it moved some heavy elements' by next to nothing, and Bi's in Bi₂Se₃ by over half."], "caution": "Some of these results are doubtful; see the notes after them.", "values": {"sites": {"Sr": {"Vzz_1e21_V_per_m2": -7.39, "asymmetry": 0.0, "isotope": "87Sr", "quadrupole_coupling_size_MHz": 54.5, "highest_NQR_line_MHz": 9.08}, "Pd1": {"Vzz_1e21_V_per_m2": 8.34, "asymmetry": 0.0, "isotope": "105Pd", "quadrupole_coupling_size_MHz": 133, "highest_NQR_line_MHz": 39.9}, "Pd2": {"Vzz_1e21_V_per_m2": 7.02, "asymmetry": 0.0, "isotope": "105Pd", "quadrupole_coupling_size_MHz": 112, "highest_NQR_line_MHz": 33.6}, "In": {"Vzz_1e21_V_per_m2": 18.4, "asymmetry": 0.0, "Vzz_axis": "along c", "isotope": "115In", "quadrupole_coupling_size_MHz": 344, "highest_NQR_line_MHz": 57.3}, "Sn": {"Vzz_1e21_V_per_m2": 18.1, "asymmetry": 0.0}}}, "structure": {"cell": {"a": 4.605, "c": 10.422}, "sites": [["Sr", "2d", "1/3", "2/3", 0.25], ["Pd", "2d", "1/3", "2/3", 0.5487], ["Pd", "2d", "1/3", "2/3", 0.951], ["In", "1a", 0, 0, 0], ["Sn", "1b", 0, 0, 0.5]], "relaxed_in": "r²SCAN", "starting_structure": "a calculated one from the Open Quantum Materials Database"}, "ground_state": {"method": "r²SCAN", "program": "our DFT code", "energy_above_hull_meV_per_atom": 21, "magnetic_order": "none"}, "notes_on_the_results": {"notes": ["By Löwdin's projections, In's p orbital along the axis of Vzz holds 0.70 electrons, and the two across it 0.77 each on average. These counts move charge from anions to cations, so they compare only between sites with like neighbours, and to about 0.03 electron. In our tests an imbalance of under 0.2 electron followed the gradient poorly.", "The gradient at Pd1 and Pd2 is what is left of large parts that cancel. In our repeats of gradients over 0.3 × 10²¹ V/m² that passed our other checks, our DFT code's and VASP's sizes differed by over a quarter at 3 of 36 sites of Pd and 12 of 55 of Pt.", "At Sr, Pd1, Pd2 and Sn, a coarser mesh of k-points may change the gradient by up to a quarter, or by 0.04 × 10²¹ V/m² where it is small."]}, "run_times": {"this_property": ["Our DFT code, r²SCAN single point with electric field gradients, 2 runs (8 atoms): 9 s (1,125 k-points) and 20 s (2,592 k-points) on 16 vCPUs (AMD EPYC).", "Our DFT code, r²SCAN single point (8 atoms, 605 k-points): 25 s on 4 vCPUs (AMD EPYC).", "Together these used 9.4 vCPU-minutes."]}}